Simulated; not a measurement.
{"formula": "Ge5Si11", "space_group": "P1", "property": "infrared spectrum", "method": {"name": "r²SCAN, from the harmonic vibrations at Γ and the Born charges", "program": "dft", "known_error": "In our tests of r²SCAN on 200 measured infrared and Raman lines of 41 crystals, half of the frequencies were within 1.6% and nine in ten within 7%, soft ones worst, but no intensity was compared with a measurement."}, "notes": ["By symmetry, the optical modes are 93A, seen in both Raman and infrared spectra.", "Only a few kinds of bond are examined in naming a mode's motion, so it may also stretch others.", "The lines are at their harmonic, transverse frequencies. Stability away from Γ wasn't calculated. Intensities are areas, averaged over directions and for a mole of the formula as it's written. A relative one has the largest as 100. Only the main shares of the kinetic energy are given."], "caution": "Some of these results are doubtful; see the notes after them.", "values": {"infrared_active_lines": 93, "strongest_line_cm-1": 165, "its_intensity_km_per_mol": 0.72, "total_intensity_km_per_mol": 12.1, "highest_polar_longitudinal_frequency_cm-1": 499, "lines": [{"frequency_cm-1": 85, "symmetry": "A", "relative_intensity": 20, "raman_active": true, "kinetic_energy": "Ge 80%, Si 20%"}, {"frequency_cm-1": 88, "symmetry": "A", "relative_intensity": 8, "raman_active": true, "kinetic_energy": "Ge 76%, Si 24%"}, {"frequency_cm-1": 90, "symmetry": "A", "relative_intensity": 24, "raman_active": true, "kinetic_energy": "Ge 76%, Si 24%"}, {"frequency_cm-1": 95, "symmetry": "A", "relative_intensity": 1, "raman_active": true, "kinetic_energy": "Ge 67%, Si 33%"}, {"frequency_cm-1": 100, "symmetry": "A", "relative_intensity": 18, "raman_active": true, "kinetic_energy": "Ge 70%, Si 30%"}, {"frequency_cm-1": 103, "symmetry": "A", "relative_intensity": 25, "raman_active": true, "kinetic_energy": "Ge 59%, Si 41%"}, {"frequency_cm-1": 106, "symmetry": "A", "relative_intensity": 26, "raman_active": true, "kinetic_energy": "Ge 69%, Si 31%"}, {"frequency_cm-1": 108, "symmetry": "A", "relative_intensity": 2, "raman_active": true, "kinetic_energy": "Ge 66%, Si 34%"}, {"frequency_cm-1": 115, "symmetry": "A", "relative_intensity": 18, "raman_active": true, "kinetic_energy": "Ge 64%, Si 36%"}, {"frequency_cm-1": 117, "symmetry": "A", "relative_intensity": 13, "raman_active": true, "kinetic_energy": "Ge 69%, Si 31%"}, {"frequency_cm-1": 120, "symmetry": "A", "relative_intensity": 18, "raman_active": true, "kinetic_energy": "Ge 60%, Si 40%"}, {"frequency_cm-1": 124, "symmetry": "A", "relative_intensity": 85, "raman_active": true, "kinetic_energy": "Ge 66%, Si 34%"}, {"frequency_cm-1": 125, "symmetry": "A", "relative_intensity": 6, "raman_active": true, "kinetic_energy": "Ge 70%, Si 30%"}, {"frequency_cm-1": 128, "symmetry": "A", "relative_intensity": 26, "raman_active": true, "kinetic_energy": "Ge 60%, Si 40%"}, {"frequency_cm-1": 131, "symmetry": "A", "relative_intensity": 38, "raman_active": true, "kinetic_energy": "Ge 62%, Si 38%"}, {"frequency_cm-1": 132, "symmetry": "A", "relative_intensity": 15, "raman_active": true, "kinetic_energy": "Ge 70%, Si 30%"}, {"frequency_cm-1": 141, "symmetry": "A", "relative_intensity": 11, "raman_active": true, "kinetic_energy": "Ge 62%, Si 38%"}, {"frequency_cm-1": 144, "symmetry": "A", "relative_intensity": 22, "raman_active": true, "kinetic_energy": "Ge 53%, Si 47%"}, {"frequency_cm-1": 147, "symmetry": "A", "relative_intensity": 96, "raman_active": true, "kinetic_energy": "Si 64%, Ge 36%"}, {"frequency_cm-1": 150, "symmetry": "A", "relative_intensity": 2, "raman_active": true, "kinetic_energy": "Ge 54%, Si 46%"}, {"frequency_cm-1": 157, "symmetry": "A", "relative_intensity": 8, "raman_active": true, "kinetic_energy": "Ge 64%, Si 36%"}, {"frequency_cm-1": 160, "symmetry": "A", "relative_intensity": 37, "raman_active": true, "kinetic_energy": "Si 59%, Ge 41%"}, {"frequency_cm-1": 165, "symmetry": "A", "relative_intensity": 100, "raman_active": true, "kinetic_energy": "Si 68%, Ge 32%"}, {"frequency_cm-1": 171, "symmetry": "A", "relative_intensity": 63, "raman_active": true, "kinetic_energy": "Si 61%, Ge 39%"}, {"frequency_cm-1": 179, "symmetry": "A", "relative_intensity": 17, "raman_active": true, "kinetic_energy": "Si 78%, Ge 22%"}, {"frequency_cm-1": 181, "symmetry": "A", "relative_intensity": 37, "raman_active": true, "kinetic_energy": "Si 82%, Ge 18%"}, {"frequency_cm-1": 184, "symmetry": "A", "relative_intensity": 19, "raman_active": true, "kinetic_energy": "Si 80%, Ge 20%"}, {"frequency_cm-1": 187, "symmetry": "A", "relative_intensity": 58, "raman_active": true, "kinetic_energy": "Si 62%, Ge 38%"}, {"frequency_cm-1": 189, "symmetry": "A", "relative_intensity": 20, "raman_active": true, "kinetic_energy": "Si 81%, Ge 19%"}, {"frequency_cm-1": 198, "symmetry": "A", "relative_intensity": 12, "raman_active": true, "kinetic_energy": "Si 83%, Ge 17%"}, {"frequency_cm-1": 199, "symmetry": "A", "relative_intensity": 7, "raman_active": true, "kinetic_energy": "Si 66%, Ge 34%"}, {"frequency_cm-1": 205, "symmetry": "A", "relative_intensity": 12, "raman_active": true, "kinetic_energy": "Ge 50%, Si 50%"}, {"frequency_cm-1": 213, "symmetry": "A", "relative_intensity": 35, "raman_active": true, "kinetic_energy": "Si 55%, Ge 45%"}, {"frequency_cm-1": 224, "symmetry": "A", "relative_intensity": 4, "raman_active": true, "kinetic_energy": "Si 58%, Ge 42%"}, {"frequency_cm-1": 241, "symmetry": "A", "relative_intensity": 17, "raman_active": true, "kinetic_energy": "Si 60%, Ge 40%"}, {"frequency_cm-1": 246, "symmetry": "A", "relative_intensity": 11, "raman_active": true, "kinetic_energy": "Ge 67%, Si 33%"}, {"frequency_cm-1": 248, "symmetry": "A", "relative_intensity": 3, "raman_active": true, "kinetic_energy": "Ge 72%, Si 28%"}, {"frequency_cm-1": 255, "symmetry": "A", "relative_intensity": 4, "raman_active": true, "kinetic_energy": "Ge 52%, Si 48%"}, {"frequency_cm-1": 260, "symmetry": "A", "relative_intensity": 12, "raman_active": true, "kinetic_energy": "Ge 71%, Si 29%"}, {"frequency_cm-1": 263, "symmetry": "A", "relative_intensity": 4, "raman_active": true, "kinetic_energy": "Ge 51%, Si 49%"}, {"frequency_cm-1": 269, "symmetry": "A", "relative_intensity": 10, "raman_active": true, "kinetic_energy": "Si 65%, Ge 35%"}, {"frequency_cm-1": 274, "symmetry": "A", "relative_intensity": 7, "raman_active": true, "kinetic_energy": "Ge 69%, Si 31%"}, {"frequency_cm-1": 280, "symmetry": "A", "relative_intensity": 4, "raman_active": true, "kinetic_energy": "Si 63%, Ge 37%"}, {"frequency_cm-1": 284, "symmetry": "A", "relative_intensity": 0, "raman_active": true, "kinetic_energy": "Ge 67%, Si 33%"}, {"frequency_cm-1": 289, "symmetry": "A", "relative_intensity": 5, "raman_active": true, "kinetic_energy": "Si 70%, Ge 30%"}, {"frequency_cm-1": 294, "symmetry": "A", "relative_intensity": 3, "raman_active": true, "kinetic_energy": "Si 73%, Ge 27%"}, {"frequency_cm-1": 299, "symmetry": "A", "relative_intensity": 6, "raman_active": true, "kinetic_energy": "Si 74%, Ge 26%"}, {"frequency_cm-1": 303, "symmetry": "A", "relative_intensity": 15, "raman_active": true, "kinetic_energy": "Si 67%, Ge 33%"}, {"frequency_cm-1": 324, "symmetry": "A", "relative_intensity": 16, "raman_active": true, "kinetic_energy": "Si 80%, Ge 20%", "motion": "stretches Ge–Si"}, {"frequency_cm-1": 327, "symmetry": "A", "relative_intensity": 8, "raman_active": true, "kinetic_energy": "Si 84%, Ge 16%", "motion": "stretches Ge–Si"}, {"frequency_cm-1": 333, "symmetry": "A", "relative_intensity": 16, "raman_active": true, "kinetic_energy": "Si 79%, Ge 21%", "motion": "stretches Ge–Si"}, {"frequency_cm-1": 338, "symmetry": "A", "relative_intensity": 8, "raman_active": true, "kinetic_energy": "Si 82%, Ge 18%", "motion": "stretches Ge–Si"}, {"frequency_cm-1": 346, "symmetry": "A", "relative_intensity": 8, "raman_active": true, "kinetic_energy": "Si 84%, Ge 16%", "motion": "stretches Ge–Si"}, {"frequency_cm-1": 358, "symmetry": "A", "relative_intensity": 6, "raman_active": true, "kinetic_energy": "Si 86%", "motion": "stretches Ge–Si"}, {"frequency_cm-1": 370, "symmetry": "A", "relative_intensity": 3, "raman_active": true, "kinetic_energy": "Si 88%", "motion": "stretches Ge–Si"}, {"frequency_cm-1": 372, "symmetry": "A", "relative_intensity": 5, "raman_active": true, "kinetic_energy": "Si 84%, Ge 16%", "motion": "stretches Ge–Si"}, {"frequency_cm-1": 376, "symmetry": "A", "relative_intensity": 6, "raman_active": true, "kinetic_energy": "Si 92%", "motion": "stretches Ge–Si"}, {"frequency_cm-1": 379, "symmetry": "A", "relative_intensity": 4, "raman_active": true, "kinetic_energy": "Si 86%", "motion": "stretches Ge–Si"}, {"frequency_cm-1": 384, "symmetry": "A", "relative_intensity": 5, "raman_active": true, "kinetic_energy": "Si 81%, Ge 19%", "motion": "stretches Ge–Si"}, {"frequency_cm-1": 387, "symmetry": "A", "relative_intensity": 65, "raman_active": true, "kinetic_energy": "Si 82%, Ge 18%", "motion": "stretches Ge–Si"}, {"frequency_cm-1": 387, "symmetry": "A", "relative_intensity": 21, "raman_active": true, "kinetic_energy": "Si 84%, Ge 16%", "motion": "stretches Ge–Si"}, {"frequency_cm-1": 390, "symmetry": "A", "relative_intensity": 15, "raman_active": true, "kinetic_energy": "Si 81%, Ge 19%", "motion": "stretches Ge–Si"}, {"frequency_cm-1": 392, "symmetry": "A", "relative_intensity": 14, "raman_active": true, "kinetic_energy": "Si 79%, Ge 21%", "motion": "stretches Ge–Si"}, {"frequency_cm-1": 395, "symmetry": "A", "relative_intensity": 29, "raman_active": true, "kinetic_energy": "Si 80%, Ge 20%", "motion": "stretches Ge–Si"}, {"frequency_cm-1": 395, "symmetry": "A", "relative_intensity": 23, "raman_active": true, "kinetic_energy": "Si 85%, Ge 15%", "motion": "stretches Ge–Si"}, {"frequency_cm-1": 402, "symmetry": "A", "relative_intensity": 18, "raman_active": true, "kinetic_energy": "Si 80%, Ge 20%", "motion": "stretches Ge–Si"}, {"frequency_cm-1": 405, "symmetry": "A", "relative_intensity": 3, "raman_active": true, "kinetic_energy": "Si 83%, Ge 17%", "motion": "stretches Ge–Si"}, {"frequency_cm-1": 407, "symmetry": "A", "relative_intensity": 58, "raman_active": true, "kinetic_energy": "Si 88%", "motion": "stretches Ge–Si"}, {"frequency_cm-1": 414, "symmetry": "A", "relative_intensity": 25, "raman_active": true, "kinetic_energy": "Si 91%", "motion": "stretches Ge–Si and Si–Si"}, {"frequency_cm-1": 415, "symmetry": "A", "relative_intensity": 39, "raman_active": true, "kinetic_energy": "Si 92%", "motion": "stretches Ge–Si and Si–Si"}, {"frequency_cm-1": 422, "symmetry": "A", "relative_intensity": 65, "raman_active": true, "kinetic_energy": "Si 91%", "motion": "stretches Ge–Si"}, {"frequency_cm-1": 429, "symmetry": "A", "relative_intensity": 9, "raman_active": true, "kinetic_energy": "Si 93%", "motion": "stretches Ge–Si and Si–Si"}, {"frequency_cm-1": 436, "symmetry": "A", "relative_intensity": 12, "raman_active": true, "kinetic_energy": "Si 97%", "motion": "stretches Si–Si"}, {"frequency_cm-1": 438, "symmetry": "A", "relative_intensity": 5, "raman_active": true, "kinetic_energy": "Si 97%", "motion": "stretches Si–Si"}, {"frequency_cm-1": 444, "symmetry": "A", "relative_intensity": 0, "raman_active": true, "kinetic_energy": "Si 97%", "motion": "stretches Si–Si"}, {"frequency_cm-1": 452, "symmetry": "A", "relative_intensity": 17, "raman_active": true, "kinetic_energy": "Si 99%", "motion": "stretches Si–Si"}, {"frequency_cm-1": 453, "symmetry": "A", "relative_intensity": 3, "raman_active": true, "kinetic_energy": "Si 97%", "motion": "stretches Si–Si"}, {"frequency_cm-1": 454, "symmetry": "A", "relative_intensity": 13, "raman_active": true, "kinetic_energy": "Si 98%", "motion": "stretches Si–Si"}, {"frequency_cm-1": 459, "symmetry": "A", "relative_intensity": 4, "raman_active": true, "kinetic_energy": "Si 99%", "motion": "stretches Si–Si"}, {"frequency_cm-1": 463, "symmetry": "A", "relative_intensity": 3, "raman_active": true, "kinetic_energy": "Si 98%", "motion": "stretches Si–Si"}, {"frequency_cm-1": 465, "symmetry": "A", "relative_intensity": 4, "raman_active": true, "kinetic_energy": "Si 99%", "motion": "stretches Si–Si"}, {"frequency_cm-1": 467, "symmetry": "A", "relative_intensity": 5, "raman_active": true, "kinetic_energy": "Si 99%", "motion": "stretches Si–Si"}, {"frequency_cm-1": 470, "symmetry": "A", "relative_intensity": 11, "raman_active": true, "kinetic_energy": "Si 100%", "motion": "stretches Si–Si"}, {"frequency_cm-1": 471, "symmetry": "A", "relative_intensity": 51, "raman_active": true, "kinetic_energy": "Si 100%", "motion": "stretches Si–Si"}, {"frequency_cm-1": 472, "symmetry": "A", "relative_intensity": 2, "raman_active": true, "kinetic_energy": "Si 100%", "motion": "stretches Si–Si"}, {"frequency_cm-1": 476, "symmetry": "A", "relative_intensity": 9, "raman_active": true, "kinetic_energy": "Si 99%", "motion": "stretches Si–Si"}, {"frequency_cm-1": 478, "symmetry": "A", "relative_intensity": 12, "raman_active": true, "kinetic_energy": "Si 99%", "motion": "stretches Si–Si"}, {"frequency_cm-1": 480, "symmetry": "A", "relative_intensity": 10, "raman_active": true, "kinetic_energy": "Si 100%", "motion": "stretches Si–Si"}, {"frequency_cm-1": 482, "symmetry": "A", "relative_intensity": 16, "raman_active": true, "kinetic_energy": "Si 100%", "motion": "stretches Si–Si"}, {"frequency_cm-1": 483, "symmetry": "A", "relative_intensity": 11, "raman_active": true, "kinetic_energy": "Si 100%", "motion": "stretches Si–Si"}, {"frequency_cm-1": 493, "symmetry": "A", "relative_intensity": 8, "raman_active": true, "kinetic_energy": "Si 99%", "motion": "stretches Si–Si"}, {"frequency_cm-1": 497, "symmetry": "A", "relative_intensity": 8, "raman_active": true, "kinetic_energy": "Si 99%", "motion": "stretches Si–Si"}, {"frequency_cm-1": 499, "symmetry": "A", "relative_intensity": 5, "raman_active": true, "kinetic_energy": "Si 99%", "motion": "stretches Si–Si"}]}, "structure": {"cell": {"a": 6.746, "b": 10.303, "c": 10.304, "alpha": 81.78, "beta": 83.73, "gamma": 70.9}, "sites": [["Ge", "1a", 0, 0, 0], ["Ge", "1a", 0.0012, 0.2508, 0.2502], ["Ge", "1a", 0.0026, 0.8747, 0.3741], ["Ge", "1a", 0.3693, 0.6746, 0.7389], ["Ge", "1a", 0.3714, 0.4253, 0.4812], ["Ge", "1a", 0.3719, 0.0438, 0.6136], ["Ge", "1a", 0.4946, 0.4347, 0.6924], ["Ge", "1a", 0.5025, 0.1852, 0.4356], ["Ge", "1a", 0.8723, 0.7317, 0.5513], ["Ge", "1a", 0.8784, 0.3564, 0.674], ["Si", "1a", 0.0007, 0.6251, 0.1264], ["Si", "1a", 0.0001, 0.375, 0.8794], ["Si", "1a", 0.3711, 0.2931, 0.8656], ["Si", "1a", 0.3738, 0.547, 0.1103], ["Si", "1a", 0.3793, 0.17, 0.2312], ["Si", "1a", 0.3799, 0.7965, 0.3584], ["Si", "1a", 0.379, 0.9192, 0.9876], ["Si", "1a", 0.4967, 0.8105, 0.562], ["Si", "1a", 0.4994, 0.3132, 0.0637], ["Si", "1a", 0.4984, 0.0608, 0.8182], ["Si", "1a", 0.5018, 0.9369, 0.188], ["Si", "1a", 0.502, 0.5654, 0.3093], ["Si", "1a", 0.5016, 0.6868, 0.9424], ["Si", "1a", 0.8707, 0.2367, 0.0467], ["Si", "1a", 0.8692, 0.9836, 0.7971], ["Si", "1a", 0.8729, 0.8577, 0.1716], ["Si", "1a", 0.8732, 0.4874, 0.2966], ["Si", "1a", 0.874, 0.608, 0.9261], ["Si", "1a", 0.878, 0.1089, 0.4239], ["Si", "1a", 0.9922, 0.7503, 0.7564], ["Si", "1a", 0.9958, 0.4991, 0.4983], ["Si", "1a", 0.9956, 0.1209, 0.6269]], "relaxed_in": "r²SCAN", "starting_structure": "a calculated one from the Open Quantum Materials Database"}, "ground_state": {"method": "r²SCAN", "program": "dft", "energy_above_hull_meV_per_atom": 7, "magnetic_order": "none"}, "notes_on_the_results": {"notes": ["The second strongest line, at 147 cm⁻¹, is 96% as strong as the strongest, so a small error could make them change places.", "The Born charges, as means over directions and each element's atoms, are 0.06 for Ge and −0.03 for Si.", "The remaining notes are on the crystal's structure and ground state.", "At its size, the gap in r²SCAN is typically 20 to 40% too narrow, by our tests, and can be under half the real one."]}, "run_times": {"this_property": ["r²SCAN DFPT Γ-point phonons, permittivity and Born charges with their ground state (32 atoms, 40 k-points, 105-point k-mesh for the density and further k-points of its own for the field's response): 24 min on 16 vCPUs (AMD EPYC)."]}}